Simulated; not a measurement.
{"formula": "Ca3Mn4Ge4", "space_group": "I-43m", "property": "magnetocrystalline anisotropy and orbital moments", "method": {"name": "r²SCAN with spin–orbit coupling, in the projected form, by second variation, summed by tetrahedra, without the spins' canting", "program": "dft", "known_error": "On 20 ferromagnetic metals in our tests, given their measured structures and orders, it had the measured easy direction for 16 and the anisotropy constant within a factor of two for 10, but another order can reverse its sign. r²SCAN has no unique form for spins that can tilt. On 60 random magnets with small cells, in the DFT code but with smearing, older PAW data and coarser k-meshes, the spin–orbit part in its multicollinear form, which we trust less, differed from the projected form's by a median of 21%, and had the other sign for 6."}, "notes": ["These values belong to the calculated collinear order, which may well not be the real one, and another order would have others.", "The anisotropy is for 0 K, and includes the dipolar energy. We haven't tested the orbital moments against measurements.", "The remaining notes are on the crystal's structure and ground state.", "r²SCAN can give a metal moments that are too large, or that the real one lacks, and can choose the wrong order.", "r²SCAN's large moments on Mn made several metals' volumes over 5% too large in our tests."], "caution": "The crystal's structure or ground state is in some doubt; see the notes after the results.", "values": {"anisotropy_constant_MJ_per_m3": -0.63, "anisotropy_energy_meV_per_magnetic_atom": -0.22, "easy_plane_at_right_angles_to": "b", "direction_is_clear_of_the_k_point_error": true, "orbital_moments_μB": {"spins along b": {"Mn": 0.011}, "spins along a": {"Mn": 0.014}}}, "structure": {"cell": {"a": 7.723}, "sites": [["Ca", "6b", 0, 0.5, 0.5], ["Mn", "8c", 0.128, 0.128, 0.128], ["Ge", "8c", 0.3102, 0.3102, 0.3102]], "relaxed_in": "r²SCAN", "starting_structure": "a calculated one from the Alexandria database"}, "ground_state": {"method": "r²SCAN", "program": "dft", "energy_above_hull_meV_per_atom": 118, "magnetic_order": "antiferromagnetic"}, "notes_on_the_results": {"notes": ["In the calculated order, spins are opposed in 2/3 of the Mn–Mn pairs at 2.80 Å. The real crystal's pattern can be another.", "Spin–orbit coupling is added to the collinear state by second variation. In r²SCAN the spin moments within atomic spheres are Mn ±3.53, Ge ±0.08 μB.", "The spins lie in the plane at right angles to b. Along b they cost 0.225 meV per magnetic atom more, so K = −0.63 MJ/m³, to within about 0.02 from the k-points and how they are summed. The order has less symmetry than the crystal, and these directions are for one of its domains.", "In meV per magnetic atom, the energy along a less that along b is made of −0.143 from spin–orbit coupling in second variation with smearing, −0.012 from removing the smearing and −0.070 from the dipolar fields between the atoms (without a sample's shape). Half the change in each element's spin–orbit energy is Ca −0.002, Mn −0.033, Ge −0.106. That splits what two elements cause together equally between them, and would add up to the first part if second order were exact.", "Orbital moments are means over a site's atoms, projected on orthogonalised (Löwdin) atomic orbitals, in second variation, and positive where parallel to the atom's spin.", "The dipolar part is summed over the spin density of the run without spin–orbit coupling. It leaves out each atom's field on itself, taking an atom to be all the points that lie nearest to it. With touching spheres as the atoms, it would be −0.072 meV per magnetic atom, in place of −0.070.", "In its projected form, r²SCAN sees the spin density only along the direction that is being tested, so a tilt of the spins away from that direction has no exchange field. Symmetry lets the spins cant when they lie along some of these directions. The projected form leaves out the energy of that canting, which can exceed the whole anisotropy, and reverse its sign.", "The finest k-mesh has 1,000 points. The directions' energies are summed on it by tetrahedra, which have no smearing but converge more slowly with the k-mesh. The density, the spin and orbital moments and the elements' shares have a Gaussian smearing of 0.1 eV. The PAW data and the cutoff, of 528 eV, are the defaults of the DFT code.", "The remaining notes are on the crystal's structure and ground state.", "In its magnetic order, a distortion strains the crystal by up to 0.9% and shifts atoms by up to 0.01 Å, which is averaged out in the structure that is given."]}, "run_times": {"this_property": ["r²SCAN single point (22 atoms, 5×5×5 k-mesh, spin-polarised): 24 s on 8 vCPUs (Intel Xeon).", "NumPy and SciPy, dipolar sum over the spin density: 8 s on 8 vCPUs (Intel Xeon).", "r²SCAN single point with force-theorem magnetic anisotropy, continued from the converged state (22 atoms, 5×5×5 k-mesh, 10×10×10 k-mesh for the non-self-consistent bands, spin-polarised): 8.6 min on 8 vCPUs (Intel Xeon).", "Together these used 73 vCPU-minutes."]}}